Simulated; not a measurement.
{"formula": "Cs2VTe2Se", "space_group": "C2/m", "property": "Bader charges", "method": {"name": "r²SCAN+rVV10, with Bader's analysis of the density", "program": "our DFT code", "known_error": "In our tests on over 100 crystals, our DFT code's and VASP's mean charges of an element differed by 0.01 e in the median, and by about 0.3 e at most, in perchlorates, where our DFT code's match a calculation with all the electrons."}, "notes": ["A Bader charge is not an oxidation state: in a salt it's usually smaller, and in an alloy it also counts how the atoms share the space.", "Our own script averages the atoms' charges, and gives any maximum of the density on a bond between two like atoms of a non-metal or metalloid to those atoms.", "The values leave out spin–orbit coupling.", "The remaining notes are on the crystal's structure and ground state.", "Without a U, the gap in r²SCAN+rVV10 of a compound with moments on an open d shell can be several times too narrow.", "r²SCAN+rVV10 can choose the wrong magnetic order, or give one to a crystal that really has none."], "structure": {"cell": {"a": 14.881, "b": 7.696, "c": 10.799, "beta": 126.4}, "sites": [["Cs", "4i", 0.0844, 0, 0.3458], ["Cs", "4i", 0.2773, 0, 0.1732], ["V", "4i", 0.4037, 0, 0.846], ["Te", "4i", 0.2083, 0, 0.7688], ["Te", "4i", 0.4047, 0, 0.6156], ["Se", "4g", 0, 0.2536, 0]], "relaxed_in": "r²SCAN+rVV10", "starting_structure": "a calculated one from the Open Quantum Materials Database"}, "values": {"mean_charges_e": {"Cs": 0.79, "V": 1.25, "Te": -0.93, "Se": -0.96}, "mean_basin_volumes_Å3": {"Cs": 40.7, "V": 12.3, "Te": 57.6, "Se": 38.9}}, "ground_state": {"method": "r²SCAN+rVV10", "program": "our DFT code", "energy_above_hull_meV_per_atom": 37, "magnetic_order": "antiferromagnetic"}, "run_times": {"this_property": ["Our DFT code, r²SCAN+rVV10 single point with Bader charges (24 atoms, 54 k-points, spin-polarised): 3.6 min on 16 vCPUs (Intel Xeon)."]}}